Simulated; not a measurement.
{"formula": "Y3CuSiS7", "space_group": "P6_3", "property": "point defect", "of": {"defect": "Y on Cu's site"}, "method": {"name": "HSE06 supercell at one k-point, with the atoms held where r²SCAN left them after a search in PBEsol, and corrected for its size", "program": "VASP 6.6.1, with our DFT code for the band gap and the permittivities, and pydefect 0.10.1 for the correction"}, "notes": ["Charges from +2 to 0 were calculated, in a supercell of 48 atoms whose images lie 9.9 Å apart. There, at one mean-value k-point, away from Γ, VASP relaxed eleven defect structures with PBEsol, and then, with r²SCAN, the best at each charge that the defect held. A relaxation stops, often at its first step in the second functional, once it is predicted to gain under 4 meV more in the first or 8 meV in the second, and that gain is counted. One that runs out of steps may have up to 50 meV left. The size correction (after Kumagai and Oba) uses a static permittivity of 14.5 to 17.0 by axis.", "Only the nearest neighbours are listed, so longer bonds may be left out.", "The remaining notes are on the crystal's structure and ground state.", "r²SCAN puts Cu's and Ag's filled d levels too high, so such a compound's gap is typically 0.6 to 1.1 eV too narrow, and can close."], "caution": "Some of these results are doubtful; see the notes after them.", "structure": {"cell": {"a": 9.887, "c": 5.704}, "sites": [["Y", "6c", 0.1291, 0.3574, 0], ["Cu", "2a", 0, 0, 0.4558], ["Si", "2b", "1/3", "2/3", 0.5892], ["S", "2b", "1/3", "2/3", 0.2209], ["S", "6c", 0.0941, 0.2565, 0.4713], ["S", "6c", 0.1072, 0.5835, 0.7375]], "relaxed_in": "r²SCAN", "starting_structure": "a calculated one from the Materials Project"}, "values": {"host_band_gap_eV": 2.75, "stable_charges": null, "transition_levels": [{"charges": "+2/+1", "above_valence_band_eV": null, "below_conduction_band_eV": null}, {"charges": "+1/0", "above_valence_band_eV": null, "below_conduction_band_eV": null}]}, "ground_state": {"method": "r²SCAN", "program": "our DFT code", "energy_above_hull_meV_per_atom": 0, "magnetic_order": "none"}, "notes_on_the_results": {"notes": ["VASP then ran HSE06 on four of the defect's structures and on the perfect cell, with the atoms held. Those are the states that were stable in r²SCAN or might become so, and the hybrid hasn't tested any other charge. The valence-band top is the perfect cell's highest level, moved by r²SCAN's step from its k-point to the true top, and the gap of 2.7 eV is HSE06's by our DFT code.", "As the Fermi level rises through the gap, the defect's charge seems to go from +2 to +1, then 0. (+2/+1) isn't settled: at a charge of +1, the study in r²SCAN, with self-interaction taken out, traps its electron, and the hybrid binds it less than that study does, and by under 0.6 eV if at all, on a structure from that study. (+1/0) isn't settled: at a charge of +1, the study in r²SCAN, with self-interaction taken out, traps its electron, and the hybrid binds it less than that study does, and by under 0.6 eV if at all, on a structure from that study. It isn't known whether the defect can turn negative.", "Counting from the valence-band top, the study from r²SCAN's energies, in the same gap, has (+2/+1) at 2.36 eV; (+1/0) not settled. That study's energy at a charge of +1 isn't plain r²SCAN's, whose self-interaction tends to spread a carrier. The trapped electron's energy is taken from its orbital, as calculated in the same structure without that carrier. Not all of that study's levels are settled.", "At a charge of +2, it has 6 S at 2.58 to 2.77 Å and 1 Cu at 2.67 Å, where Cu had 3 S at 2.22 Å and 1 Cu at 2.85 Å, and lies 1.1 Å off the site, and one Cu atom has moved 0.9 Å away from the defect's site.", "With self-interaction taken out, the study in r²SCAN traps an electron 0.39 eV from the conduction-band bottom, at a charge of +1. Methods can differ by half an eV or more on such a carrier, even on one structure.", "These further numbers aren't settled. A state at a charge of +1 isn't counted, since a carrier is bound less than in r²SCAN with its self-interaction taken out. If it is counted, then by HSE06's own states, at +2, +1 and 0, (+2/+1) lies 0.27 eV below the conduction-band bottom, and (+1/0) lies 0.01 eV inside the conduction band.", "HSE06 often makes so wide a gap too narrow, by a few tenths of an eV or, in the widest, by over 2 eV, so levels may lie further from one edge or both than is given, and one just inside the true gap may be missed."], "on_the_method": {"known_error": "This sort of defect wasn't checked systematically, but donors' levels deeper than 0.1 eV were 0.3 eV from measured ones on average, and anion vacancies' 0.5 eV."}}, "run_times": {"this_property": ["Our DFT code, r²SCAN single point (24 atoms, 36 k-points): 24 s on 4 vCPUs (Intel Xeon).", "Our DFT code, HSE06 single point with band energies (24 atoms, 36 k-points, bands at 2 k-points): 3.7 min on 16 vCPUs (Intel Xeon).", "Our DFT code, r²SCAN single point with band energies (24 atoms, 45 k-points, bands at 4 k-points): 35 s on 4 vCPUs (Intel Xeon).", "Our DFT code, r²SCAN DFPT Γ-point phonons, permittivity and Born charges with their ground state (24 atoms, 45 k-points, further k-points of its own for the field's response): 1.9 min on 16 vCPUs (AMD EPYC).", "pydefect, finite-size charge corrections, 14 runs: 1 to 5 s each on 4 vCPUs (AMD EPYC), summing to 42 s.", "Its runs, timed or not, include those on the perfect crystal, and the semilocal search for the defect's structures."]}}